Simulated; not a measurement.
{"formula": "V4MnRu", "space_group": "P4/mmm", "property": "magnetocrystalline anisotropy and orbital moments", "method": {"name": "r²SCAN with spin–orbit coupling, in the projected form, by second variation, summed by tetrahedra", "program": "dft", "known_error": "On 20 ferromagnetic metals in our tests, given their measured structures and orders, it had the measured easy direction for 16 and the anisotropy constant within a factor of two for 10, but another order can reverse its sign. r²SCAN has no unique form for spins that can tilt. On 60 random magnets with small cells, in the DFT code but with smearing, older PAW data and coarser k-meshes, the spin–orbit part in its multicollinear form, which we trust less, differed from the projected form's by a median of 21%, and had the other sign for 6. In the projected form, second variation came within 10% of self-consistent runs for 56 of the 58 of those that had both."}, "notes": ["The anisotropy is for 0 K, and includes the dipolar energy. We haven't tested the orbital moments against measurements.", "The remaining notes are on the crystal's structure and ground state.", "r²SCAN can give a metal moments that are too large, or that the real one lacks, and can choose the wrong order."], "caution": "Some of these results are doubtful; see the notes after them.", "values": {"anisotropy_constant_MJ_per_m3": -0.089, "anisotropy_energy_meV_per_magnetic_atom": -0.014, "easy_plane_at_right_angles_to": "c", "direction_is_clear_of_the_k_point_error": true, "orbital_moments_μB": {"spins along c": {"V1": 0.0, "V2": -0.019, "Mn": 0.011}, "spins along a": {"V1": -0.002, "V2": -0.018, "Mn": 0.009}}}, "structure": {"cell": {"a": 2.956, "c": 8.99}, "sites": [["V", "2g", 0, 0, 0.3306], ["V", "2h", 0.5, 0.5, 0.1639], ["Mn", "1a", 0, 0, 0], ["Ru", "1d", 0.5, 0.5, 0.5]], "relaxed_in": "r²SCAN", "starting_structure": "a calculated one from the Open Quantum Materials Database"}, "ground_state": {"method": "r²SCAN", "program": "dft", "energy_above_hull_meV_per_atom": 27, "magnetic_order": "antiferromagnetic"}, "notes_on_the_results": {"notes": ["In the calculated order, spins are opposed in all of the Mn–V2 pairs at 2.56 Å and in none of the V2–V2 pairs at 2.95 Å. An element's sites are numbered as they come in the structure. The real crystal's pattern can be another.", "Spin–orbit coupling is added to the collinear state by second variation. In r²SCAN the spin moments within atomic spheres are V1 ±0.30, V2 ±1.29, Mn ±2.29 μB. The magnetic atoms are taken to be those of V2 and Mn.", "The spins lie in the plane at right angles to c. Along c they cost 0.0145 meV per magnetic atom more, so K = −0.089 MJ/m³, to within about 0.011 from the k-points and how they are summed.", "In meV per magnetic atom, the energy along a less that along c is made of −0.0019 from spin–orbit coupling in second variation with smearing, −0.0028 from removing the smearing and −0.0097 from the dipolar fields between the atoms (without a sample's shape). Half the change in each element's spin–orbit energy is V +0.0011, Mn −0.0094, Ru +0.0061. That splits what two elements cause together equally between them, and would add up to the first part if second order were exact. The shares leave out what removing the smearing adds, so they are at best a rough guide to which element causes the anisotropy.", "Orbital moments are means over a site's atoms, projected on orthogonalised (Löwdin) atomic orbitals, in second variation, and positive where parallel to the atom's spin.", "The elements' parts nearly cancel, so second variation may be far off a self-consistent result.", "The dipolar part is summed over the spin density of the run without spin–orbit coupling. It leaves out each atom's field on itself, taking an atom to be all the points that lie nearest to it. With touching spheres as the atoms, it would be −0.0094 meV per magnetic atom, in place of −0.0097.", "In its projected form, r²SCAN sees the spin density only along the direction that is being tested, so a tilt of the spins away from that direction has no exchange field.", "The finest k-mesh has 4,056 points. The directions' energies are summed on it by tetrahedra, which have no smearing but converge more slowly with the k-mesh. The density, the spin and orbital moments and the elements' shares have a Gaussian smearing of 0.1 eV. The PAW data and the cutoff, of 528 eV, are the defaults of the DFT code."]}, "run_times": {"this_property": ["r²SCAN single point (12 atoms, 507 k-points, spin-polarised): 1.7 min on 4 vCPUs (Intel Xeon).", "NumPy and SciPy, dipolar sum over the spin density: 13 s on 4 vCPUs (Intel Xeon).", "r²SCAN single point with force-theorem magnetic anisotropy, continued from the converged state (12 atoms, 507 k-points, 4,056-point k-mesh for the non-self-consistent bands, spin-polarised): 17 min on 4 vCPUs (Intel Xeon).", "Together these used 76 vCPU-minutes."]}}